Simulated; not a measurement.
{"formula": "Np(PO4)F", "space_group": "Pnma", "property": "Bader charges", "method": {"name": "r²SCAN+U (U = 1 eV on Np), with Bader's analysis of the density", "program": "our DFT code", "known_error": "In our tests on over 100 crystals, our DFT code's and VASP's mean charges of an element differed by 0.01 e in the median, and by about 0.3 e at most, in perchlorates, where our DFT code's match a calculation with all the electrons."}, "notes": ["A Bader charge is not an oxidation state: in a salt it's usually smaller, and in an alloy it also counts how the atoms share the space.", "Our own script averages the atoms' charges, and gives any maximum of the density on a bond between two like atoms of a non-metal or metalloid to those atoms.", "The values leave out spin–orbit coupling.", "The remaining notes are on the crystal's structure and ground state.", "The ground state's moments on neptunium are the spins alone, without the orbital moments that spin–orbit coupling brings. The real moments on neptunium, and their order, may be quite different, or they may vanish.", "r²SCAN+U can choose the wrong magnetic order, or give one to a crystal that really has none."], "structure": {"cell": {"a": 8.679, "b": 6.959, "c": 6.328}, "sites": [["Np", "4c", 0.0541, 0.25, 0.152], ["P", "4c", 0.3953, 0.25, 0.8164], ["O", "4c", 0.0043, 0.25, 0.4947], ["O", "4c", 0.2283, 0.25, 0.8839], ["O", "8d", 0.0681, 0.5769, 0.1691], ["F", "4c", 0.2858, 0.25, 0.3095]], "relaxed_in": "r²SCAN+U (U = 1 eV on Np)", "starting_structure": "a calculated one from the Materials Project"}, "values": {"mean_charges_e": {"Np": 2.8, "P": 3.89, "O": -1.49, "F": -0.75}, "mean_basin_volumes_Å3": {"Np": 15.7, "P": 2.8, "O": 15.5, "F": 14.8}}, "ground_state": {"method": "r²SCAN+U", "program": "our DFT code", "energy_above_hull_meV_per_atom": 0, "magnetic_order": "antiferromagnetic"}, "run_times": {"this_property": ["Our DFT code, r²SCAN+U single point with Bader charges (28 atoms, 96 k-points, spin-polarised): 76 s on 16 vCPUs (AMD EPYC)."]}}